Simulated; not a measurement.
{"formula": "NpMn2", "space_group": "Fd-3m", "property": "Bader charges", "method": {"name": "r²SCAN, with Bader's analysis of the density", "program": "our DFT code", "known_error": "In our tests on over 100 crystals, our DFT code's and VASP's mean charges of an element differed by 0.01 e in the median, and by about 0.3 e at most, in perchlorates, where our DFT code's match a calculation with all the electrons."}, "notes": ["A Bader charge is not an oxidation state: in a salt it's usually smaller, and in an alloy it also counts how the atoms share the space.", "Our own script averages the atoms' charges, and gives any maximum of the density on a bond between two like atoms of a non-metal or metalloid to those atoms.", "Electrons between the atoms, as in an electride, count as an atom's unless the density has a maximum there.", "The values leave out spin–orbit coupling.", "The remaining notes are on the crystal's structure and ground state.", "A partly filled 5f shell has several states in r²SCAN, and a calculation can end in one that is up to 0.1 eV per atom above the lowest, with another gap and another ranking of the magnetic orders. In our tests, r²SCAN's volumes for metals with moments on uranium, plutonium or americium ran from 6% too small to 15% too large.", "The ground state's moments on neptunium are the spins alone, without the orbital moments that spin–orbit coupling brings. The real moments on neptunium, and their order, may be quite different, and in many such metals they vanish.", "DFT can miss strong correlation in the 5f bands of neptunium, so the real states at the Fermi level may be quite different.", "r²SCAN can give a metal moments that are too large, or that the real one lacks, and can choose the wrong order.", "r²SCAN's large moments on Mn made several metals' volumes over 5% too large in our tests."], "caution": "The crystal's structure or ground state is in some doubt; see the notes after the results.", "structure": {"origin_choice": 2, "cell": {"a": 7.452}, "sites": [["Np", "8a", 0.125, 0.125, 0.125], ["Mn", "16d", 0.5, 0.5, 0.5]], "relaxed_in": "r²SCAN", "starting_structure": "a calculated one from the Materials Project"}, "values": {"mean_charges_e": {"Np": 0.5, "Mn": -0.25}, "mean_basin_volumes_Å3": {"Np": 22.1, "Mn": 14.8}}, "ground_state": {"method": "r²SCAN", "program": "our DFT code", "energy_above_hull_meV_per_atom": 41, "magnetic_order": "ferrimagnetic", "kind_of_order_is_decided_in_this_method": false}, "notes_on_the_results": {"notes": ["The remaining notes are on the crystal's structure and ground state.", "The magnetic order is undecided, since the lowest states are too close to rank with confidence."]}, "run_times": {"this_property": ["Our DFT code, r²SCAN single point with Bader charges (6 atoms, 1,024 k-points, spin-polarised): 29 s on 4 vCPUs (AMD EPYC)."]}}